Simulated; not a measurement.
{"formula": "ThSi2", "space_group": "P6/mmm", "property": "relaxed structure and ground state", "method": {"name": "B3LYP", "program": "dft", "in_general": "The crystal is relaxed with density functional theory in a plane-wave PAW code, using B3LYP, a hybrid functional that was fitted to molecules, with a fifth of exact exchange, with spin. DFT starts from a learned potential's guess (PET-MAD or PET-OMat) where that lies near the starting structure, and from the starting structure too where the guess goes far. A few collinear magnetic orders are tried wherever a moment survives, and the relaxation keeps the starting symmetry unless such an order lowers it. All this is at 0 K, for perfectly ordered crystals, without zero-point energy, spin–orbit coupling, a Hubbard U or long-range dispersion forces. Here r²SCAN relaxes each crystal first and searches its magnetic orders. B3LYP then relaxes it again on a coarser k-mesh, and its energy is corrected to the usual mesh by the change that r²SCAN shows between the two. In HSE06, where we tested it, that leaves an error of about 2 meV per atom in an insulator, and up to 20 in a metal. Where both functionals give a crystal no moments and a gap of over 0.15 eV, and r²SCAN shows that the coarser mesh displaces its structure, that is corrected in the same way.", "caveats": ["Real samples usually lack some of their Si. This is the ideal structure, with none missing."]}, "notes": ["Thorium has no stable isotope, so this crystal is radioactive.", "B3LYP began from r²SCAN's result, and ran on a coarser k-mesh. Its energy is corrected to the usual mesh by the change that r²SCAN shows between the two, which in a metal leaves it uncertain by 5 to 20 meV per atom."], "structure": {"cell": {"a": 4.164, "c": 4.221}, "sites": [["Th", "1a", 0, 0, 0], ["Si", "2d", "1/3", "2/3", 0.5]], "relaxed_in": "B3LYP", "starting_structure": "a measured one from the Crystallography Open Database", "before_relaxation": {"space_group": "P6/mmm", "cell": {"a": 4.136, "c": 4.126}, "sites": [["Th", "1a", 0, 0, 0], ["Si", "2d", "1/3", "2/3", 0.5]]}}, "values": {"volume_Å3_per_atom": 21.13, "density_g_per_cm3": 7.55, "formation_energy_eV_per_atom": -0.42, "band_gap_eV": 0.0, "magnetic_order": "none"}, "measured": ["Measured at an unlisted temperature: a = 4.136 Å and c = 4.126 Å (Brown, Acta Crystallographica 14, 860, 1961; COD 2310354). The relaxed volume is 3.7% larger."], "notes_on_the_results": {"notes": ["Relaxed ThSi₂: space group P6/mmm, 3 atoms in the primitive cell, 21.13 Å³ per atom, 7.55 g/cm³", "Neighbours: Th has 12 Si at 3.20 Å. Si has 3 Si at 2.40 Å and 6 Th at 3.20 Å.", "Formation energy: −0.420 eV per atom, from fcc Th (space group Fm-3m) and Si (space group Fd-3m).", "Magnetism: no moments. No lower state with moments came from a search in r²SCAN.", "r²SCAN had relaxed the crystal to 20.42 Å³ per atom.", "Band gap (B3LYP): none, so it is a metal."]}, "run_times": {"this_calculation": ["r²SCAN single point, 13 runs: from 4 s (3 atoms, 9×9×9 k-mesh, spin-polarised, light settings) to 11 s (6 atoms, 450 k-points, spin-polarised, light settings) on 4 vCPUs, summing to 84 s.", "r²SCAN relaxation (3 atoms, 9×9×9 k-mesh, 6 steps): 8 s on 4 vCPUs (AMD EPYC).", "r²SCAN relaxation (3 atoms, 16×16×16 k-mesh, 5 steps): 8 s on 16 vCPUs (AMD EPYC).", "B3LYP relaxation (3 atoms, 8×8×8 k-mesh, 5 steps): 2.2 min on 16 vCPUs (AMD EPYC).", "Together these used 44 vCPU-minutes."]}}